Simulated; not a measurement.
{"material": "monolayer Bi₂Se₃ on AuAl₂(111)", "family": "contacts to monolayer semiconductors", "design": {"channel": "Bi2Se3", "contact": "AuAl2", "face": null}, "system": "monolayer Bi₂Se₃ on AuAl₂(111)", "channel": "Bi₂Se₃", "contact": "AuAl₂", "contact_structure": "fluorite", "contact_face": "(111)", "method": "One unstrained sheet on a slab of the contact, relaxed in r²SCAN+rVV10 by our DFT code, with 0.1 eV of Gaussian smearing, from a structure that the learned potential PET-MAD had chosen and relaxed. The Fermi level and the electrostatic potential are from r²SCAN+rVV10 single points in our DFT code. The work of separation is from r²SCAN+rVV10 single points on the whole and its two parts, in our DFT code. The free sheet's HSE06 band edges, from our DFT code, with spin–orbit shifts from HSE06 runs with and without the coupling in our DFT code, are placed by the electrostatic potential at the sheet's innermost atoms. The values are the cells' weighted mean. The sheet can shift the work function even of this contact's underside, so that is taken from a single point on each bare slab, with the contact's atoms left in place, in r²SCAN+rVV10 in our DFT code. The change in the vacuum level is counted from that bare underside too, so it includes any change that the sheet makes by moving the contact's top atoms. The check against measurements used spin–orbit shifts from r²SCAN+rVV10 in VASP, and wasn't repeated with the shifts that are used here.", "check_against_measurements": {"summary": "Against published spectra of 18 monolayers on clean conductors (such as those of Bruix et al.), hole barriers were 0.20 eV off (root mean square, and 0.64 at worst), and the change from one channel to another 0.13 eV off, while three monolayer transistors' electron barriers (Xing et al. and Liu et al.) were 0.16 to 0.63 eV under the calculated ones. The change from one contact to another is much less sure: in those spectra it was 0.23 eV off, no better than predicting no change (0.20), and in devices, mostly of thicker flakes that were calculated as one sheet, it was 0.34 eV off against 0.42, a gain that rests on one laboratory's series, with only 5 of 14 large calculated changes measured at half their size or more. One more measured contact gave no result, as its relaxation didn't settle. A later comparison, with one spectrum each of MoSSe, WSSe, PtTe₂, phosphorene, arsenene and PbI₂ (such as that of Sakano et al.), was worse: their hole barriers were 0.38 eV off (0.73 for phosphorene), and a change of channel 0.41 eV, against 0.73 for predicting none. Beyond those, only the dichalcogenides of Mo and W, PtSe₂, InSe and GaSe were compared. The other properties, the metallic compounds and most of the other contacts weren't.", "properties": {"electron barrier": {"bar": "missed, with an error of 0.23 eV in a change of contact in spectra, against 0.20 for predicting no change, though it met the bar in devices and, over all the spectra, for a change of channel", "least_change_taken_as_resolved": "0.45 eV"}, "hole barrier": {"bar": "missed, with an error of 0.23 eV in a change of contact in spectra, against 0.20 for predicting no change, though it met the bar in devices and, over all the spectra, for a change of channel", "least_change_taken_as_resolved": "0.45 eV"}}, "failed": {"a barrier's change between two contacts, against spectra": "an error in a change of 0.23 eV, against a bar of 0.40 and 0.20 for predicting no change, though it beat that against devices"}}, "limits": "This is an ideal, clean and static contact to an undoped sheet, unlike a metal that is evaporated straight onto one. The free sheet's edges are moved rigidly, which leaves out the contact's screening of the gap and the mixing of their states. Barriers read from transistors can be far lower. Only pure Fe, Co and Ni have spin, and no charge density wave is looked for, though a contact's free top layer can relax into one. A thin slab's work function and the change in its vacuum level swing with its thickness, and the sheet can settle differently on each slab. Here the two slabs' changes are 0.16 eV apart (3.6% of the work function).", "caution": "Some of these results are doubtful; see the notes after them.", "definitions": "The electron barrier is the sheet's conduction edge less the Fermi level, and the hole barrier the Fermi level less its valence edge. The spacing is between the two facing planes of atoms. The work of separation parts the two without letting either relax.", "free_sheet": {"structure": "quintuple layer", "lattice_A": [4.129, 4.129], "ionisation_energy_eV": 6.283, "electron_affinity_eV": 5.511}, "values": {"electron_barrier_eV": -1.138, "hole_barrier_eV": 1.909, "work_function_of_slab_underside_eV": 4.443, "vacuum_level_change_on_adding_sheet_eV": 0.005, "rigid_work_of_separation_J_per_m2": 0.887, "spacing_between_outer_planes_A": 2.507}, "cells": [{"contact_thickness": "9 planes", "contact_strains": [-0.026, -0.026], "area_A2": 14.77, "weight": 0.5, "values": {"electron_barrier_eV": -1.122, "hole_barrier_eV": 1.894, "work_function_of_slab_underside_eV": 4.543, "vacuum_level_change_on_adding_sheet_eV": -0.074, "rigid_work_of_separation_J_per_m2": 0.815, "spacing_between_outer_planes_A": 2.518}, "largest_force_eV_per_A": 0.021, "structure_from_learned_potential": {"cell_A": [[4.129, 0.0, 0.0], [-2.065, 3.576, 0.0], [0.0, 0.0, 32.252]], "symbols": ["Bi", "Bi", "Se", "Se", "Se", "Al", "Au", "Al", "Al", "Au", "Al", "Al", "Au", "Al"], "positions_A": [[0.016, -0.001, 23.709], [2.082, 1.189, 19.816], [0.019, 2.38, 21.687], [0.017, -0.001, 18.175], [2.083, 1.19, 25.252], [0.001, 0.001, 15.656], [0.001, 2.384, 14.829], [2.065, 1.192, 13.93], [0.0, 2.384, 12.232], [2.065, 1.192, 11.287], [0.0, 0.0, 10.316], [2.065, 1.192, 8.686], [0.0, 0.0, 7.672], [0.0, 2.384, 7.0]]}, "structure_after_dft": {"cell_A": [[4.129, 0.0, 0.0], [-2.065, 3.576, 0.0], [0.0, 0.0, 32.252]], "symbols": ["Bi", "Bi", "Se", "Se", "Se", "Al", "Au", "Al", "Al", "Au", "Al", "Al", "Au", "Al"], "positions_A": [[0.01, -0.003, 23.747], [2.075, 1.188, 19.894], [0.01, 2.381, 21.747], [0.01, -0.003, 18.251], [2.075, 1.189, 25.278], [0.0, -0.0, 15.734], [0.0, 2.384, 14.816], [2.065, 1.192, 13.882], [0.0, 2.384, 12.212], [2.065, 1.192, 11.255], [0.0, 0.0, 10.278], [2.065, 1.192, 8.64], [0.0, 0.0, 7.654], [0.0, 2.384, 6.815]]}}, {"contact_thickness": "12 planes", "contact_strains": [-0.026, -0.026], "area_A2": 14.77, "weight": 0.5, "values": {"electron_barrier_eV": -1.153, "hole_barrier_eV": 1.925, "work_function_of_slab_underside_eV": 4.343, "vacuum_level_change_on_adding_sheet_eV": 0.084, "rigid_work_of_separation_J_per_m2": 0.959, "spacing_between_outer_planes_A": 2.496}, "largest_force_eV_per_A": 0.014, "structure_from_learned_potential": {"cell_A": [[4.129, 0.0, 0.0], [-2.065, 3.576, 0.0], [0.0, 0.0, 35.814]], "symbols": ["Bi", "Bi", "Se", "Se", "Se", "Al", "Au", "Al", "Al", "Au", "Al", "Al", "Au", "Al", "Al", "Au", "Al"], "positions_A": [[4.129, -0.0, 27.271], [6.198, 1.191, 23.38], [4.134, 2.383, 25.25], [4.136, 0.001, 21.74], [6.196, 1.192, 28.814], [0.001, 0.002, 19.222], [0.0, 2.385, 18.399], [2.065, 1.192, 17.502], [0.0, 2.384, 15.797], [2.065, 1.192, 14.861], [0.0, 0.0, 13.908], [2.065, 1.192, 12.251], [0.0, 0.0, 11.295], [0.0, 2.384, 10.321], [0.0, 0.0, 8.692], [0.0, 2.384, 7.672], [2.065, 1.192, 7.0]]}, "structure_after_dft": {"cell_A": [[4.129, 0.0, 0.0], [-2.065, 3.576, 0.0], [0.0, 0.0, 35.814]], "symbols": ["Bi", "Bi", "Se", "Se", "Se", "Al", "Au", "Al", "Al", "Au", "Al", "Al", "Au", "Al", "Al", "Au", "Al"], "positions_A": [[4.131, -0.001, 27.219], [6.196, 1.191, 23.363], [4.131, 2.383, 25.204], [4.131, -0.001, 21.729], [6.196, 1.191, 28.744], [-0.0, -0.0, 19.233], [-0.0, 2.384, 18.371], [2.065, 1.192, 17.523], [0.0, 2.384, 15.796], [2.065, 1.192, 14.87], [0.0, 0.0, 13.942], [2.065, 1.192, 12.246], [0.0, 0.0, 11.344], [0.0, 2.384, 10.346], [0.0, 0.0, 8.708], [0.0, 2.384, 7.747], [2.065, 1.192, 6.946]]}}], "notes_on_the_results": {"notes": ["in the slab's own method the sheet's conduction edge lies at −0.63 eV from the Fermi level, so with 0.1 eV of smearing electrons enter that band and hold the Fermi level there; the electron barrier uses HSE06's edge with its spin–orbit shift, which lies at −0.51 eV from that one", "a negative electron barrier means that there is none, and its size is overstated, by up to 0.51 eV, since in the slab's own method, which has no spin–orbit coupling, that band begins to fill so much later", "some of the sheet's atoms lie about a bond's length from the contact's, so mixed states may lie in its gap"]}, "run_times": ["starting structure from the learned potential PET-MAD, 2 runs (14 to 17 atoms): 27 to 30 s each on 16 vCPUs (AMD EPYC).", "r²SCAN+rVV10 relaxation in our DFT code, 2 runs (14 to 17 atoms): 56 to 69 s each on 16 vCPUs (AMD EPYC).", "r²SCAN+rVV10 single point in our DFT code, 2 runs (14 to 17 atoms): 45 to 123 s each on 16 vCPUs (AMD EPYC).", "r²SCAN+rVV10 single points on the whole and its two parts in our DFT code, 2 runs (14 to 17 atoms): 31 to 129 s each on 16 vCPUs (AMD EPYC, Intel Xeon).", "single point in r²SCAN+rVV10, in our DFT code, 2 runs (9 to 12 atoms): 20 to 47 s each on 8 vCPUs (Intel Xeon).", "HSE06 run on the free sheet of Bi₂Se₃ for its spin–orbit shifts, without the coupling, started from r²SCAN, in our DFT code (5 atoms): 58 s on 16 vCPUs (Intel Xeon).", "HSE06 run on the free sheet of Bi₂Se₃ for its spin–orbit shifts, with the coupling, started from r²SCAN, in our DFT code (5 atoms): 725 s on 16 vCPUs (Intel Xeon)."]}